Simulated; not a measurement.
{"formula": "CaPdTeO6", "space_group": "P-31c", "property": "large polarons", "method": {"name": "r²SCAN, by Fröhlich's model and Feynman's solution of it, from the band masses, the Born charges and the vibrations at Γ", "program": "dft", "known_error": "In our tests on six simple semiconductors and halides, the electrons' coupling lay within 20% of the value that follows from measurements in five (listed by Devreese, arXiv:cond-mat/0004497) and was half of it in CuCl (whose measured phonon we took from memory), and holes, edges of d or f bands and compounds of Pb, Bi or Po weren't tested."}, "notes": ["Spin–orbit coupling is left out. Where an edge is made of the levels of Te, other than s levels, it can change that carrier's mass severalfold, and the other values change with the mass.", "Masses are in electron masses, at the polar phonons' energy from each band edge, and α is the Fröhlich coupling. The model leaves out short-range forces, which can trap a carrier whatever its α.", "Here k is in the reciprocal vectors of the cell that is given.", "The remaining notes are on the crystal's structure and ground state.", "In our tests on compounds of Rh, Ir, Pd, Pt or Au with oxygen or a halogen, the gap in r²SCAN was typically 30 to 50% narrower than HSE06's, which may itself be too wide."], "values": {"electron_frohlich_coupling": 4.77, "electron_polaron_binding_meV": 290, "electron_polaron_mass_m_e": null, "hole_frohlich_coupling": 4.13, "hole_polaron_binding_meV": 258, "hole_polaron_mass_m_e": null, "mean_longitudinal_polar_phonon_meV": 58}, "structure": {"cell": {"a": 5.162, "c": 10.092}, "sites": [["Ca", "2b", 0, 0, 0], ["Pd", "2c", "1/3", "2/3", 0.25], ["Te", "2d", "2/3", "1/3", 0.25], ["O", "12i", 0.0092, 0.3695, 0.6432]], "relaxed_in": "r²SCAN", "starting_structure": "a calculated one from the Alexandria database"}, "ground_state": {"method": "r²SCAN", "program": "dft", "energy_above_hull_meV_per_atom": 0, "magnetic_order": "none"}, "notes_on_the_results": {"notes": ["ε∞ is 4.66 and ε₀ is 9.81, and 1/ε∞ − 1/ε₀, as a mean over directions, is 0.115. The longitudinal polar modes that screen most lie between 27 and 86 meV. One mean stands for them only roughly.", "Electrons, at a point near k = (0.62, −0.25, 0.17): the conductivity mass is 5.0, and α uses ⟨√m⟩² = 6.3. Summed over the polar modes, α is 4.77, and with a mean phonon of 57 meV the length √(ħ/2mω) is 3.3 Å. The polaron is bound by 290 meV, and its mass is 20. With the band's anisotropy, the coupling adds to the polaron's mass, to first order, as α = 5.36 would in a round band. By direction and band, the masses run from about 3.0 to 23 or more, so one mass stands for them only roughly. So heavy a carrier, with so short a length, may really be a small polaron, which this model doesn't describe. The band is no ellipsoid, and by a rough estimate its warping could change the polaron's mass by over a fifth. So the polaron's mass counts as no value.", "Holes, at a point near k = (0.54, −0.27, 0.41): the conductivity mass is 5.1, and α uses ⟨√m⟩² = 5.6. Summed over the polar modes, α is 4.13, and with a mean phonon of 59 meV the length √(ħ/2mω) is 3.4 Å. The polaron is bound by 258 meV, and its mass is 17. With the band's anisotropy, the coupling adds to the polaron's mass, to first order, as α = 5.08 would in a round band. By direction and band, the masses run from about 2.8 to 14 or more, so one mass stands for them only roughly. So heavy a carrier, with so short a length, may really be a small polaron, which this model doesn't describe. The band is no ellipsoid, and by a rough estimate its warping could change the polaron's mass by over a fifth. So the polaron's mass counts as no value.", "Each band within 0.12 eV of an edge is calculated out to 0.4 Å⁻¹ from it, and interpolated smoothly between the calculated directions. The conductivity mass is from the carriers' mean squared speed in those bands, by Boltzmann's weights. Their kT is set to two fifths of the phonons' energy, so that a parabolic band's current would be carried at that energy.", "For the coupling and the range of masses, a band is taken as a parabola in each direction, which understates α and the polaron's mass where it flattens further out. Where it doesn't reach the phonons' energy, the parabola is fitted where it comes nearest to that, and is rough. In the coupling, a split-off band counts by its Boltzmann factor at 300 K, or is left out if it's over 0.04 eV away and flat in some direction. A polaron's mass is the conductivity mass times the factor that Feynman's whole solution gives for the ellipsoid that best fits its band."]}, "run_times": {"this_property": ["r²SCAN DFPT Γ-point phonons, permittivity and Born charges with their ground state (18 atoms, 75 k-points, further k-points of its own for the field's response): 40 s on 16 vCPUs (AMD EPYC).", "r²SCAN single point with band energies, 2 runs (18 atoms, 48 k-points, bands at 197 k-points): 15 to 19 s each on 16 vCPUs (AMD EPYC).", "r²SCAN single point with band energies (18 atoms, 48 k-points, bands at 1 k-point): 6 s on 4 vCPUs (AMD EPYC).", "Together these used 20 vCPU-minutes."]}}